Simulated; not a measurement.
{"formula": "SrYbZn2O2S2", "space_group": "P3m1", "property": "Bader charges", "method": {"name": "r²SCAN, with Bader's analysis of the density", "program": "our DFT code", "known_error": "In our tests on over 100 crystals, our DFT code's and VASP's mean charges of an element differed by 0.01 e in the median, and by about 0.3 e at most, in perchlorates, where our DFT code's match a calculation with all the electrons."}, "notes": ["A Bader charge is not an oxidation state: in a salt it's usually smaller, and in an alloy it also counts how the atoms share the space.", "Our own script averages the atoms' charges, and gives any maximum of the density on a bond between two like atoms of a non-metal or metalloid to those atoms.", "Electrons between the atoms, as in an electride, count as an atom's unless the density has a maximum there.", "The values leave out spin–orbit coupling.", "The remaining notes are on the crystal's structure and ground state.", "r²SCAN binds trivalent Yb too weakly, by about 0.6 eV for each Yb atom beyond its usual error, and divalent YbCl₂ by 0.4, in our tests against measurement."], "caution": "The crystal's structure or ground state is in some doubt; see the notes after the results.", "structure": {"cell": {"a": 3.829, "c": 11.428}, "sites": [["Sr", "1a", 0, 0, 0], ["Yb", "1b", "1/3", "2/3", 0.5029], ["Zn", "1c", "2/3", "1/3", 0.2779], ["Zn", "1c", "2/3", "1/3", 0.7611], ["O", "1c", "2/3", "1/3", 0.4446], ["O", "1c", "2/3", "1/3", 0.9267], ["S", "1a", 0, 0, 0.6828], ["S", "1b", "1/3", "2/3", 0.2018]], "relaxed_in": "r²SCAN", "starting_structure": "a calculated one from the Open Quantum Materials Database"}, "values": {"mean_charges_e": {"Sr": 1.55, "Yb": 1.63, "Zn": 1.01, "O": -1.42, "S": -1.19}, "mean_basin_volumes_Å3": {"Sr": 17.7, "Yb": 15.9, "Zn": 12.7, "O": 16.4, "S": 26.6}}, "ground_state": {"method": "r²SCAN", "program": "our DFT code", "energy_above_hull_meV_per_atom": 104, "magnetic_order": "none"}, "notes_on_the_results": {"notes": ["The remaining notes are on the crystal's structure and ground state.", "r²SCAN puts ytterbium's filled 4f states too high, which often closes a gap. In that functional the crystal's electrons nearly fill whole bands, so the real one may well be a semiconductor.", "Spin–orbit coupling takes the ground state's density of states at the Fermi level from 0.23 to 0.00 per eV per atom."]}, "run_times": {"this_property": ["Our DFT code, r²SCAN single point with Bader charges (8 atoms, 845 k-points): 39 s on 4 vCPUs (Intel Xeon)."]}}